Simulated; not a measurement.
{"step": "H2* → 2 H*", "covered_by": "(CH3)3CN*, 5 in the cell, or 3.0 a nm²", "face": "Mo(321)", "about": "Part of a network of reactions for the thermal atomic layer deposition of Mo on itself. The slab was cut from the crystal at rev-vdW-DF2's lattice (a = 3.149 Å), and is 8.2 Å thick, with its lowest 45% of atoms held. It has narrow (110) terraces, between close-packed steps. In rev-vdW-DF2's tests of this slab with Cl, CO and an adatom, a finer k-mesh than the energies' moved an energy of adsorption by up to 0.02 eV (0.9%), a wider cell (where the site was the same) by 0.010 eV (0.5%), and more held layers by 0.007 eV (0.4%), where the percentages are of those energies' mean size.", "method": "Plane-wave PAW DFT in our DFT code. rev-vdW-DF2 made the structures and vibrations, from starts that learned potentials proposed, and r²SCAN+rVV10, optB88-vdW and RPBE are single points on those structures. optB88-vdW is close kin to rev-vdW-DF2, so their agreement shows little. RPBE has no dispersion, so it binds large fragments too weakly, to the slab and to each other. A star marks what is adsorbed. Energies are electronic, with no zero-point energy unless they say so. PET-MAD ran with D3 dispersion. The slab is Mo99, with its lowest 45 atoms held, in a cell of 1.67 nm² by 27.5 Å, with a dipole correction. Its k-mesh is 2×2 shifted for structures and 2×2 shifted for energies, which are extrapolated from a Gaussian smearing of 0.2 eV. Each energy had a search for lower electronic states. rev-vdW-DF2's also tested for a magnet, and the other methods have spin only where it found one. In a bond or a structure the slab's atoms are marked (s) and the layer's (l), and z is from the slab's highest atom under the layer alone. Atoms count as bonded within 1.22 times the sum of their covalent radii plus 0.1 Å, and hollows of different stacking aren't told apart. Wavenumbers are with the slab held still, so by the reduced mass the stretch of a bond to one of its atoms is too low, by up to about half where that atom is much the lighter. The layer is held still too, so the stretch of a heavy atom's bond to one of its light atoms can be several times too low. The layer's copies are spectators, and whatever the equation names is added to them. Every structure has that same count, which stay whole on the slab but are arranged anew, and its energy is taken against the layer alone, as its own search arranged it, which needn't be the lowest way. What is added can squeeze the spectators into the rest of a small cell, which can cost more than on a wide face at this coverage. Only a metal atom that is added, bare or in a complex, may bond to spectators, and not if one of its ligands is their like. Any other bond to one counts as another species, and so as another step. Whether such a layer would form, or last at a process's temperature, isn't tested here. Each reactant and product is at its lowest found, in a cell of its own with the whole layer. But H2* was sought by landing the free molecule, so a lower form may lie behind a barrier. A path may pass through such a form, and the values still count from the given one.", "the_layer_alone_in_rev-vdW-DF2": {"copies_by_their_bonds": {"N to 3 Mo": 4, "N to 2 Mo": 1}}, "search": "The learned potential PET-MAD began 18 scans and 40 guesses with the bonds half made, tried tops in 64 further arrangements of the spectators, and refined the lowest. DFT tried 4 of its lowest paths, and a lower one may exist. Moves between sites, of the spectators too, are taken to be faster than the step.", "known_errors": ["Against 15 barriers of small molecules on Ru, Rh, Ir and NiAl, derived from measurements (three are those of functionals that match molecular beams, one of them RPBE), the mean absolute error was 0.41 eV (46% of the mean size) in rev-vdW-DF2, 0.50 (55%) in r²SCAN+rVV10, 0.35 (39%) in optB88-vdW and 0.16 (18%) in RPBE. On average rev-vdW-DF2 put the 7 from the gas 0.56 eV (77%) too low, the 5 splittings on the surface 0.29 eV (31%) too low and the 3 recombinations 0.28 eV (22%) too high. In rev-vdW-DF2, 29 differences between them of over 0.2 eV (0.87 on average) were 58% off, and 86% had the right sign. So rev-vdW-DF2 missed our pass mark (0.2 eV and 25%, with differences under 50% off and 85% right in sign). RPBE met it. Trends between faces are barely tested. No measured case had a halogen, a precursor or a large ligand, or was on Mo or a silicide.", "That check is of clean faces. Among spectators only two values were checked, water's binding among O on Ru and CO's barrier to burning among O on Rh (with 0.44 of a layer, against the measured 0.5), and the mean absolute error was 0.18 eV (20% of the mean size) in rev-vdW-DF2, 0.33 (37%) in r²SCAN+rVV10, 0.18 (21%) in optB88-vdW and 0.27 (30%) in RPBE. These are too few for a pass.", "A lower arrangement may exist. A fragment that is no step's reactant has seldom had such a start.", "Of 161 random states and tops on covered faces, a search twice as long from another seed found one lower by over 0.1 eV for 29 (18%), by 1.12 eV at most, and only a higher one for 25. It found one for 1 of the 2 that had none.", "In 14 random cases with no spin in the narrower cells, VASP's r²SCAN+rVV10 gave the saddles' heights over their two ends within 0.008 eV of this program's on average (1.0% of their mean size), and 0.04 eV at worst."], "outcome": "The top is a saddle that was converged on DFT's forces, with a negative curvature along its mode. DFT relaxations from its two sides gave the structures before and after it. Those could stop at 0.05 eV/Å, so either may be a shelf and no true minimum.", "top_above_the_reactants_eV": {"covered": {"rev-vdW-DF2": 0.01, "r²SCAN+rVV10": -0.01, "optB88-vdW": 0.03, "RPBE": 0.01, "range": "0.04 eV, of values near zero (0.04 eV without RPBE)"}, "clean": {"rev-vdW-DF2": 0.04, "r²SCAN+rVV10": 0.01, "optB88-vdW": 0.05, "RPBE": 0.03}}, "top_above_the_free_molecule_eV": {"covered": {"rev-vdW-DF2": -0.19, "r²SCAN+rVV10": -0.29, "optB88-vdW": -0.14, "RPBE": 0.39, "range": "0.68 eV, 269% of their mean size (0.15 eV without RPBE)", "signs": "differ, but only by RPBE's"}, "clean": {"rev-vdW-DF2": -0.4, "r²SCAN+rVV10": -0.56, "optB88-vdW": -0.35, "RPBE": -0.24}}, "top_above_the_products_eV": {"covered": {"rev-vdW-DF2": 1.52, "r²SCAN+rVV10": 1.68, "optB88-vdW": 1.55, "RPBE": 1.83, "range": "0.31 eV, 19% of their mean size (0.16 eV without RPBE)"}, "clean": {"rev-vdW-DF2": 1.13, "r²SCAN+rVV10": 1.23, "optB88-vdW": 1.15, "RPBE": 1.13}}, "reaction_energy_eV": {"covered": {"rev-vdW-DF2": -1.51, "r²SCAN+rVV10": -1.69, "optB88-vdW": -1.52, "RPBE": -1.82, "range": "0.31 eV, 19% of their mean size (0.18 eV without RPBE)", "signs": "agree"}, "clean": {"rev-vdW-DF2": -1.09, "r²SCAN+rVV10": -1.22, "optB88-vdW": -1.1, "RPBE": -1.1}}, "rise_of_the_top_from_the_clean_face_eV": {"rev-vdW-DF2": 0.22, "r²SCAN+rVV10": 0.27, "optB88-vdW": 0.22, "RPBE": 0.63, "range": "0.41 eV, 122% of their mean size (0.05 eV without RPBE)", "signs": "agree"}, "entrance": "PET-MAD pressed the molecule through the layer onto the slab and lifted it off in several ways, and DFT relaxed only the highest point of the lowest one or two, with the height of its centre held and springs that keep its bonds from stretching far, which can raise it. A point whose layer then moved by over 0.8 Å is passed over, so the easiest way in may be lower. It lay 6.3 Å from the slab, and at 0.36 eV against the free molecule in rev-vdW-DF2. It was still 1.6 Å above the layer there, so that energy probably comes from bending the molecule or rearranging the layer, which weren't told apart. It may be a real cost of getting ready to bind, or may be the search's.", "rates": {"about": "By transition-state theory, at kT/h over the highest in free energy of the top and the two sides, with no tunnelling, diffusion or count of equivalent paths. Where two fragments meet, a constant is per site, and is to be multiplied by both coverages. The adsorbate's atoms vibrate harmonically on a rigid slab, with imaginary modes and those under 50 cm⁻¹ raised to that, which understates the entropy of what is loosely bound. They leave out the layer's own vibrations and the entropy of its arrangements.", "°C": [200, 300, 400], "forward": "In every method its free energy only falls, so it's at the theory's ceiling of kT/h, about 1e13 per s.", "backward": {"rev-vdW-DF2_zero_point_change_to_the_top_eV": -0.08, "rev-vdW-DF2_prefactor_over_the_top_at_300_°C_per_s": "1.5e+13", "log10_rate_constant_per_s": {"rev-vdW-DF2": [-2.8, 0.2, 2.2], "r²SCAN+rVV10": [-4.7, -1.4, 0.9], "optB88-vdW": [-2.9, 0.1, 2.2], "RPBE": [-6.0, -2.5, -0.1], "range": [3.2, 2.7, 2.3], "range_without_RPBE": [1.9, 1.6, 1.3]}}, "from_the_gas": {"about": "Of an ideal gas that is trapped at every collision, and then either leaves or takes this step, on 15 sites a nm². It assumes a free way to where the path begins, which may be a ready hole in the layer, so the real chance may be orders of magnitude lower.", "collisions_per_site_and_s_at_10_Pa": [57000.0, 52000.0, 48000.0], "log10_chance_per_collision_if_the_way_in_is_free": {"rev-vdW-DF2": [-0.4, -0.5, -0.6], "r²SCAN+rVV10": [-0.1, -0.2, -0.2], "optB88-vdW": [-0.6, -0.7, -0.8], "RPBE": [-6.2, -5.3, -4.7], "range": [6.1, 5.1, 4.5], "range_without_RPBE": [0.5, 0.5, 0.6]}}}, "in_rev-vdW-DF2": {"apart": {"H2*": "H to 1 Mo (×2)", "H*": "H to 2 Mo"}, "along_the_path": {"before": {"eV_against_the_top_on_the_structures_mesh": -0.01, "parting_H1–H2_Å": 0.92, "bonded": "H to 1 Mo (×2)"}, "top": {"eV_against_the_top_on_the_structures_mesh": 0.0, "parting_H1–H2_Å": 1.05, "bonded": "H to 1 Mo (×2)"}, "after": {"eV_against_the_top_on_the_structures_mesh": -1.08, "parting_H1–H2_Å": 2.63, "bonded": "H to 2 Mo (×2)"}}, "at_the_top": {"bonds_to_the_slab_Å": {"H1–Mo(s)": [1.84], "H2–Mo(s)": [1.82]}, "bader_charge_e": -0.35, "bader_charges_e": {"H1": -0.18, "H2": -0.17}, "work_function_eV": {"the_layer_alone": 3.45, "with_it": 3.44}, "wavenumbers_cm-1": "620i 368 398 668 1601 1666", "to_the_nearest_spectators_Å": ["H2–H(l) 2.26", "H2–H(l) 2.38", "H1–H(l) 2.41"], "structure_Å": "H1 0.00 0.00 1.32; H2 0.82 0.55 1.67; Mo(s) 1.17 0.19 -0.09; H(l) 1.88 -1.36 2.23; H(l) 2.48 1.59 3.02; H(l) -2.30 -0.54 1.82"}}, "notes": ["Some of the clean face's values are from a cell of another width.", "In RPBE the reactant lies above the free molecule at this structure, so barriers and rates from that state mean little there."], "doubts": ["Some of these results are doubtful; see the notes after them."], "notes_on_the_results": {"doubts": ["In rev-vdW-DF2 4 of 7 starts of H2* didn't stay as they were. The lowest of those became 2 H*, 1.43 eV below the given state, which may be short-lived.", "On PET-MAD 9 of 56 starts of H2* broke up, so it may split where it reaches the slab, as most of those starts put it in a ready hole in the layer. Its state is only the lowest that stayed whole.", "On PET-MAD 8 of 40 starts of H2* on the clean face broke up, so it may split as it lands. Its state is only the lowest that stayed whole."]}, "run_times": ["a search for a fragment's layers with the learned potential PET-MAD (225 atoms): 6,111 s on 16 vCPUs (AMD EPYC).", "anneals by molecular dynamics, and relaxations with a learned potential, and not DFT (169 atoms): 160 s on one shared H100.", "relaxations with a learned potential, and not DFT (169 atoms): 2 s on one shared H100.", "rev-vdW-DF2 relaxation of a slab in our DFT code, 5 runs (169 atoms): 235 to 980 s each on 16 vCPUs (AMD EPYC, Intel Xeon).", "rev-vdW-DF2 single point on a slab in our DFT code, with a search for lower electronic states, 3 runs (169 to 171 atoms): 89 to 1,796 s each on 16 vCPUs (AMD EPYC, Intel Xeon).", "a search for a fragment's poses with the learned potential PET-MAD (101 atoms): 301 s on 16 vCPUs (Intel Xeon).", "a search for a step's saddles with the learned potential PET-MAD, 2 runs (101 to 171 atoms): 627 to 2,266 s each on 16 vCPUs (Intel Xeon).", "a search for a fragment's poses among spectators with the learned potential PET-MAD (171 atoms): 1,769 s on 16 vCPUs (Intel Xeon).", "rev-vdW-DF2 search for a saddle and its ends in our DFT code, with the learned potential PET-MAD choosing the steps (171 atoms): 3,656 s on 16 vCPUs (AMD EPYC).", "r²SCAN+rVV10 single point on a slab in our DFT code, with a search for lower electronic states, 2 runs (169 to 171 atoms): 479 to 481 s each on 16 vCPUs (Intel Xeon).", "optB88-vdW single point on a slab in our DFT code, with a search for lower electronic states, 2 runs (169 to 171 atoms): 103 to 153 s each on 16 vCPUs (AMD EPYC, Intel Xeon).", "RPBE single point on a slab in our DFT code, with a search for lower electronic states, 2 runs (169 to 171 atoms): 87 to 105 s each on 16 vCPUs (Intel Xeon).", "rev-vdW-DF2 force constants of an adsorbate by finite differences in our DFT code (171 atoms): 1,083 s on 16 vCPUs (Intel Xeon)."]}